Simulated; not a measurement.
{"formula": "Cd5V3O(PO4)6", "space_group": "C2/c", "property": "effective masses", "method": {"name": "r²SCAN+U without spin–orbit coupling or phonons, as the bare bands' conductivity masses, averaged over each edge's carriers at 300 K", "program": "The DFT code and BoltzTraP2 26.3.1"}, "notes": ["A carrier's mass is the harmonic mean over directions.", "The distance to the next band is the least at one k-point, among the states within 0.1 eV of the edge.", "A density-of-states mass is that of one band with both spins which would hold as many carriers.", "The moments are held in their order, which a real crystal may have lost at 300 K. Another order, even of nearly the same energy, can halve or double a heavy mass.", "Values are capped at 50 mₑ. A heavier mass is only rough, and the interpolation's noise can make it far too light.", "These masses can depend strongly on the U, and with the same U two codes differed by a quarter in one of our tests. Real carriers in such a crystal may hop as small polarons, which are left out.", "Coordinates of k are in the reciprocal axes of the conventional cell.", "The remaining notes are on the crystal's structure and ground state.", "In our tests on oxides, the gap in r²SCAN with a U missed measured ones by 0.5 eV on average, and was about as often too wide as too narrow.", "r²SCAN+U can choose the wrong magnetic order, or give one to a crystal that really has none."], "caution": "Some of these results are doubtful; see the notes after them.", "structure": {"cell": {"a": 16.913, "b": 4.726, "c": 24.192, "beta": 103.05}, "sites": [["Cd", "4a", 0, 0, 0], ["Cd", "8f", 0.0599, 0.4776, 0.3821], ["Cd", "8f", 0.1671, 0.4789, 0.2096], ["V", "4e", 0, 0.9414, 0.25], ["V", "8f", 0.231, 0.0077, 0.587], ["P", "8f", 0.0717, 0.0437, 0.6406], ["P", "8f", 0.1496, 0.4726, 0.0027], ["P", "8f", 0.1763, 0.0095, 0.3252], ["O", "4e", 0, 0.2799, 0.25], ["O", "8f", 0.0031, 0.1413, 0.592], ["O", "8f", 0.0628, 0.1952, 0.697], ["O", "8f", 0.0651, 0.2765, 0.1477], ["O", "8f", 0.0693, 0.375, 0.477], ["O", "8f", 0.095, 0.1561, 0.8118], ["O", "8f", 0.1338, 0.2054, 0.0358], ["O", "8f", 0.1561, 0.1401, 0.6356], ["O", "8f", 0.168, 0.2679, 0.3621], ["O", "8f", 0.1835, 0.3762, 0.951], ["O", "8f", 0.1996, 0.1105, 0.2697], ["O", "8f", 0.2107, 0.3402, 0.5422], ["O", "8f", 0.2449, 0.1885, 0.8537]], "relaxed_in": "r²SCAN+U (U = 1 eV on V)", "starting_structure": "a measured one from the Crystallography Open Database"}, "values": {"electron_mass_mₑ": "over 50", "electron_masses_by_direction_mₑ": {"along b": "over 50", "at 11° from c": "over 50", "at 11° from the normal to the bc plane": "over 50"}, "electron_density_of_states_mass_mₑ": 14, "effective_density_of_conduction_states_at_300_K_per_cm3": 1.3e+21, "conduction_bottom_at": "zone-boundary point k = (0.5, 0.5, −0.5)", "distance_to_the_next_conduction_band_of_its_spin_eV": 0.0, "distance_to_the_conduction_bottom_of_the_other_spin_eV": 0.18, "hole_mass_mₑ": 28, "hole_masses_by_direction_mₑ": {"along b": 10, "along a": "over 50", "normal to the ab plane": "over 50"}, "hole_density_of_states_mass_mₑ": 11, "effective_density_of_valence_states_at_300_K_per_cm3": 9.1e+20, "valence_top_at": "near k = (0.44, 0.07, −0.22)", "distance_to_the_next_valence_band_of_its_spin_eV": 0.0, "distance_to_the_valence_top_of_the_other_spin_eV": 0.71}, "ground_state": {"method": "r²SCAN+U", "program": "dft", "energy_above_hull_meV_per_atom": 0, "magnetic_order": "ferrimagnetic", "kind_of_order_is_decided_in_this_method": false}, "notes_on_the_results": {"notes": ["Electrons, whose edge lies at the zone-boundary point k = (0.5, 0.5, −0.5): 81 mₑ along b, 950 at 11° from c and 2700 at 11° from the normal to the bc plane, with a harmonic mean of 220. Their density-of-states mass, that of one band with both spins which would hold as many carriers as all their valleys do, is 13.9 mₑ. Two bands of one spin meet at the edge, to within 5 meV. The other spin's edge lies about 0.18 eV higher.", "Holes, whose edge lies at a point near k = (0.44, 0.07, −0.22): 10.3 mₑ along b, 120 along a and 2200 normal to the ab plane, with a harmonic mean of 28.4. Their density-of-states mass, that of one band with both spins which would hold as many carriers as all their valleys do, is 11.0 mₑ. At the edge's own wavevector, the next band of its spin lies 0.01 eV lower. Among the states within 0.1 eV of the edge, that vertical distance falls to zero. The other spin's edge lies about 0.71 eV lower.", "HSE06 puts the conduction bottom at Γ, so the electrons' masses may differ from these.", "HSE06 puts the valence top at Γ, so the holes' masses may differ from these.", "The gap of these bands, 1.66 eV, is well under HSE06's, 3.25, but HSE06 can overstate the gaps of such compounds, so either may be the nearer.", "The remaining notes are on the crystal's structure and ground state.", "The magnetic order is undecided, since the lowest states are too close to rank with confidence.", "The gap depends on the order: in r²SCAN+U and on the same k-points, another state, with opposed spins and no net moment, has a gap that is 0.11 eV wider."], "on_the_method": {"known_error": "We have no test on magnets or on bands as narrow as its electrons' and holes', whose masses depend strongly on the functional and the U, and whose real carriers often hop as small polarons."}}, "run_times": {"this_property": ["r²SCAN+U single point with band energies, 7 runs (78 atoms, 64 k-points, spin-polarised): from 95 s (bands at 22 k-points) to 23 min (bands at 160 k-points) on 16 vCPUs, summing to 45 min.", "BoltzTraP2, band interpolation and Boltzmann transport (78 atoms, 20 bands, 35 irreducible k-points): 4 s on 4 vCPUs (Intel Xeon).", "Together these used 12 vCPU-hours."]}}